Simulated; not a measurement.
{"formula": "MoRu3P2", "space_group": "Pmc2_1", "property": "orbital make-up of the electronic states", "method": {"name": "r²SCAN, with Löwdin's projections of the states", "program": "our DFT code", "known_error": "In our tests on 61 crystals, our DFT code and VASP agreed within 0.05 eV on a centre and 1 point on a share nine times in ten, but another choice of orbitals often changes a share by 10 to 60% of itself, and typically moves a centre by 0.1 eV, or by 0.3 for an early metal's d and 0.7 for a metal's p."}, "notes": ["Our DFT code projects the states on free atoms' orbitals, made orthogonal by Löwdin's method, and our own script averages over energy, so counts and shares are approximate.", "A shell's centre is the mean energy of the middle 80% of its filled states, over all its element's atoms, and its marks are the means around their 10% and 90% points. Its count includes its share of the bonds, so a formally empty shell has one too.", "Energies are from the Fermi level, and states are counted down to −12 eV, or −17 for Mo 4d and P 3p. A shell may have gaps between its marks, so its centre is a mean and needn't be a level. Weight in a distant band can pull a mark far out, and the centre too.", "Densities of states are of both spins, and are converged to about 5%, except beside narrow peaks and in dips. Those at the Fermi level are averaged over about 0.1 eV, so beside a steep edge they take in its tail.", "The rest of the states lies in shells that aren't named, such as most elements' outer s, or in no orbital, as between the atoms. Most metals' empty p shells aren't projected on, so their neighbours' counts and shares take in part of that weight."], "values": {"filled_shells": {"Mo 4d": {"electrons_per_atom": 5.3, "centre_eV": -2.86, "lower_mark_eV": -7.0, "upper_mark_eV": -0.6}, "Ru 4d": {"electrons_per_atom": 7.2, "centre_eV": -3.13, "lower_mark_eV": -6.2, "upper_mark_eV": -1.0}, "P 3p": {"electrons_per_atom": 3.3, "centre_eV": -5.72, "lower_mark_eV": -7.4, "upper_mark_eV": -2.4}}, "states_at_the_fermi_level_per_eV_per_atom": 0.34, "mean_states_per_eV_per_atom_in_ranges_from_the_fermi_level": {"−1.5 to 0 eV": 0.75, "−0.3 to 0 eV": 0.36, "0 to 0.3 eV": 0.38, "0 to 1.5 eV": 0.7}, "shares_at_the_fermi_level_percent": {"Ru 4d": 72, "Mo 4d": 17, "P 3p": 5, "the rest": 6}, "states_at_the_fermi_level_per_eV_per_atom_of_its_element": {"Mo 4d": 0.35, "Ru 4d": 0.49, "P 3p": 0.054}}, "structure": {"cell": {"a": 3.893, "b": 6.818, "c": 6.002}, "sites": [["Mo", "2a", 0, 0.0879, 0], ["Ru", "2a", 0, 0.3243, 0.3815], ["Ru", "2b", 0.5, 0.1804, 0.665], ["Ru", "2b", 0.5, 0.4055, 0.0533], ["P", "2a", 0, 0.3614, 0.7671], ["P", "2b", 0.5, 0.137, 0.2838]], "relaxed_in": "r²SCAN", "starting_structure": "a calculated one from the Alexandria database"}, "ground_state": {"method": "r²SCAN", "program": "our DFT code", "energy_above_hull_meV_per_atom": 0, "magnetic_order": "none"}, "notes_on_the_results": {"notes": ["Within 1.5 eV of the Fermi level the density of states, per eV and atom and averaged over about 0.1 eV, is highest (1.35) at +0.90 eV. It stays above half of that from +0.68 to +1.33 eV. Within 1.5 eV of the Fermi level it is lowest (0.34) at +0.05 eV."]}, "run_times": {"this_property": ["Our DFT code, r²SCAN single point with density of states (12 atoms, 270 k-points, 1,870-point k-mesh for the density of states): 46 s on 16 vCPUs (AMD EPYC)."]}}